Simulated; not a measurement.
{"formula": "BaAuSn3", "space_group": "I4mm", "property": "phonon spectrum", "method": {"name": "harmonic phonons by finite displacements in r²SCAN", "program": "The DFT code for the forces and phonopy 4.13 for the interpolation, with our own scripts for the force constants and sums", "known_error": "In our tests on crystals that r²SCAN makes metals without moments, the entropy at 298 K was typically 2% from the measured one and at worst 13% too low (13 crystals), the highest optical frequency at Γ, without any longitudinal shift, typically 4% and at worst 14% (14), and the zone's boundary wasn't tested."}, "notes": ["The force constants are from frozen waves at 10 distinct wavevectors, on a superlattice that is at least 14 Å across.", "The electrons are smeared by 0.15 eV, which weakens any anomaly that comes from the Fermi surface.", "The sums over the modes are given whether or not the crystal survives to each temperature, and leave out anharmonicity, thermal expansion and the electrons' part.", "The k-points can move a metal's low modes far: in our tests a denser mesh raised one by half in one metal, and made a large imaginary one real in another.", "An instability that the Fermi surface causes between the calculated wavevectors could be missed, as could a weak one to a uniform strain.", "The Debye temperature is that of a Debye spectrum with the same mean frequency, and can lie far from the usual one, which rests on the sound waves.", "The dispersion's lines are in the reciprocal axes of the conventional cell, and run from Γ up to the wave that doubles the primitive cell. A point with * is interpolated, which is least sure for the lowest branches, and can make a real mode imaginary.", "Wavevectors q are in the reciprocal axes of the conventional cell.", "The values leave out spin–orbit coupling."], "values": {"has_imaginary_modes": false, "highest_frequency_cm-1": 161, "optical_frequencies_at_gamma_cm-1": [50, 50, 70, 76, 76, 109, 120, 123, 123, 142, 142, 161], "frequencies_at_zone_boundary_cm-1": {"q = (0, 0, 1)": [35, 35, 55, 55, 64, 64, 74, 75, 101, 108, 125, 125, 144, 144, 158], "q = (1/2, 0, 1/2)": [38, 40, 55, 56, 65, 65, 67, 85, 98, 117, 127, 131, 137, 138, 154], "q = (1/2, 1/2, 0)": [45, 49, 50, 59, 65, 68, 87, 91, 99, 110, 111, 131, 136, 150, 157]}, "dispersion_cm-1": {"(ζ, 0, 0)": {"ζ = 0": [0, 0, 0, 50, 50, 70, 76, 76, 109, 120, 123, 123, 142, 142, 161], "ζ = 1/4*": [26, 29, 45, 51, 57, 63, 73, 74, 102, 117, 125, 131, 140, 140, 158], "ζ = 1/2": [38, 45, 55, 56, 62, 65, 69, 84, 97, 117, 127, 131, 137, 138, 154], "ζ = 3/4*": [38, 40, 56, 58, 61, 62, 73, 84, 103, 108, 127, 128, 140, 142, 157], "ζ = 1": [35, 35, 55, 55, 64, 64, 74, 75, 101, 108, 125, 125, 144, 144, 158]}, "(ζ, ζ, 0)": {"ζ = 0": [0, 0, 0, 50, 50, 70, 76, 76, 109, 120, 123, 123, 142, 142, 161], "ζ = 1/8*": [13, 20, 36, 49, 55, 66, 74, 76, 105, 115, 127, 128, 139, 143, 159], "ζ = 1/4": [28, 38, 50, 51, 64, 69, 71, 78, 101, 111, 130, 131, 132, 146, 156], "ζ = 3/8*": [42, 48, 49, 54, 63, 69, 76, 94, 97, 110, 119, 131, 135, 149, 156], "ζ = 1/2": [45, 49, 50, 59, 65, 68, 87, 91, 99, 110, 111, 131, 136, 150, 157]}, "(0, 0, ζ)": {"ζ = 0": [0, 0, 0, 50, 50, 70, 76, 76, 109, 120, 123, 123, 142, 142, 161], "ζ = 1/4*": [13, 13, 24, 50, 50, 72, 75, 75, 109, 119, 123, 123, 142, 142, 161], "ζ = 1/2": [25, 25, 46, 52, 52, 70, 70, 75, 108, 114, 123, 123, 143, 143, 159], "ζ = 3/4*": [33, 33, 54, 54, 64, 66, 66, 76, 107, 108, 124, 124, 144, 144, 158], "ζ = 1": [35, 35, 55, 55, 64, 64, 74, 75, 101, 108, 125, 125, 144, 144, 158]}}, "density_of_states": {"bin_width_cm-1": 10, "percent_of_modes": [0, 0, 2, 6, 7, 12, 14, 7, 4, 3, 7, 5, 9, 10, 7, 7, 0]}, "mean_frequency_cm-1": 91, "mean_frequency_by_element_cm-1": {"Ba": 67, "Au": 73, "Sn": 106}, "debye_temperature_of_the_mean_frequency_K": 175, "widest_gap_cm-1": 0, "zero_point_energy_meV_per_atom": 17.0, "vibrational_free_energy_meV_per_atom": {"50 K": 15, "100 K": 7, "200 K": -26, "298 K": -70, "600 K": -251, "1000 K": -551}, "vibrational_entropy_J_per_K_mol_atoms": {"50 K": 10.0, "100 K": 22.7, "200 K": 38.5, "298 K": 48.2, "600 K": 65.5, "1000 K": 78.2}, "isochoric_heat_capacity_J_per_K_mol_atoms": {"50 K": 14.7, "100 K": 21.3, "200 K": 23.9, "298 K": 24.5, "600 K": 24.8, "1000 K": 24.9}, "isochoric_specific_heat_at_298_K_J_per_g_K": 0.177, "mean_on_site_force_constant_N_per_m": {"Ba": 39, "Au": 78, "Sn": 88}, "rms_displacement_along_one_axis_at_298_K_Å": {"Ba": 0.127, "Au": 0.12, "Sn": 0.111}, "rms_displacement_along_one_axis_at_0_K_Å": {"Ba": 0.045, "Au": 0.039, "Sn": 0.041}, "rms_displacement_by_axis_at_298_K_Å": {"Ba": {"c": 0.124, "perpendicular to c": 0.129}, "Au": {"c": 0.112, "perpendicular to c": 0.124}, "Sn": {"c": 0.108, "perpendicular to c": 0.112}}}, "structure": {"cell": {"a": 5.058, "c": 11.175}, "sites": [["Ba", "2a", 0, 0, 0], ["Au", "2a", 0, 0, 0.3547], ["Sn", "2a", 0, 0, 0.5992], ["Sn", "4b", 0, 0.5, 0.2479]], "relaxed_in": "r²SCAN", "starting_structure": "a measured one from the Crystallography Open Database"}, "ground_state": {"method": "r²SCAN", "program": "dft", "energy_above_hull_meV_per_atom": 0, "magnetic_order": "none"}, "notes_on_the_results": {"notes": ["The zone's boundary is listed only where a wave doubles the cell. The softest mode there has 54% of its kinetic energy on Au and 42% on Sn, and moves the atoms mostly perpendicular to c. Au moves furthest.", "The spectrum has no gap wider than 6 cm⁻¹."]}, "run_times": {"this_property": ["r²SCAN single point (5 atoms, 1,024 k-points): 31 s on 4 vCPUs (AMD EPYC).", "r²SCAN single point, 58 runs: from 21 s (5 atoms, 1,024 k-points) to 2.9 min (20 atoms, 256 k-points) on 16 vCPUs (AMD EPYC), summing to 83 min.", "phonopy, phonon spectrum and thermal properties from given force constants (5 atoms): 1 s on 4 vCPUs (Intel Xeon).", "phonopy, phonon density of states from given force constants (5 atoms): 1 s on 4 vCPUs (Intel Xeon).", "phonopy, phonon dispersion from given force constants (5 atoms): 1 s on 4 vCPUs (Intel Xeon).", "Together these used 22 vCPU-hours."]}}